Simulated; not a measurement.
{"formula": "V12PtSi3", "space_group": "Pmmm", "property": "Bader charges", "method": {"name": "r²SCAN, with Bader's analysis of the density", "program": "our DFT code", "known_error": "In our tests on over 100 crystals, our DFT code's and VASP's mean charges of an element differed by 0.01 e in the median, and by about 0.3 e at most, in perchlorates, where our DFT code's match a calculation with all the electrons."}, "notes": ["Sites are numbered by element in the order of the structure's list, and are given only where an element's atoms differ by 0.05 e or more.", "A Bader charge is not an oxidation state: in a salt it's usually smaller, and in an alloy it also counts how the atoms share the space.", "Our own script averages the atoms' charges, and gives any maximum of the density on a bond between two like atoms of a non-metal or metalloid to those atoms.", "Electrons between the atoms, as in an electride, count as an atom's unless the density has a maximum there.", "The values leave out spin–orbit coupling."], "values": {"mean_charges_e": {"V": 0.56, "Pt": -2.31, "Si": -1.48}, "charges_of_unlike_sites_e": {"V1": 0.61, "V2": 0.52, "V3": 0.64, "V4": 0.48, "V5": 0.55}, "mean_basin_volumes_Å3": {"V": 11.1, "Pt": 21.7, "Si": 17.8}}, "structure": {"cell": {"a": 4.706, "b": 4.704, "c": 9.406}, "sites": [["V", "2m", 0, 0.2477, 0], ["V", "2n", 0, 0.2494, 0.5], ["V", "2s", 0.5, 0, 0.1218], ["V", "2s", 0.5, 0, 0.3698], ["V", "4x", 0.2469, 0.5, 0.2546], ["Pt", "1f", 0.5, 0.5, 0], ["Si", "1h", 0.5, 0.5, 0.5], ["Si", "2q", 0, 0, 0.2523]], "relaxed_in": "r²SCAN", "starting_structure": "a calculated one from the Alexandria database"}, "ground_state": {"method": "r²SCAN", "program": "our DFT code", "energy_above_hull_meV_per_atom": 0, "magnetic_order": "none"}, "run_times": {"this_property": ["Our DFT code, r²SCAN single point with Bader charges (16 atoms, 448 k-points): 27 s on 16 vCPUs (AMD EPYC)."]}}